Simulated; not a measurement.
{"formula": "ZnSc5Se4", "space_group": "I4/m", "property": "optical response and colour of a metal", "method": {"name": "r²SCAN", "program": "dft", "known_error": "In our tests on 21 metals, its reflectance near 633 nm missed the measured one by 4 percentage points in the median, but by 19 to 28 in copper, TiN and AuAl₂, and in an earlier test by 38 in VN."}, "notes": ["The spectrum is that of independent particles, without local fields or spin–orbit coupling. The free electrons' damping isn't calculated, but taken as 0.1 eV. The transitions between bands are smeared by 0.1 eV, and their lifetimes, which would smooth peaks and dips, are left out.", "A reflectance is a flat surface's at normal incidence, and the colour is that of its mirror reflection in daylight. They and ε are means over polarisations. The film is free-standing and has that mean ε, and the sunlight is AM1.5G. The sphere is far smaller than the wavelength, and a value for a range is a mean over photon energy.", "The lowest plasmon is taken as the first energy at which ε₁ rises through zero with an ε₂ under 2, or under 5 if that zero is sharp. The strongest peak of energy loss can lie far higher. Over 8 eV ε₁ often grazes zero, so the plasmon can be many eV wide, and another zero could have counted. Its energy hasn't been tested against measurement."], "values": {"unscreened_plasma_energy_of_free_electrons_eV": 2.63, "least_unscreened_plasma_energy_over_polarisations_eV": 2.54, "polarisation_of_plasmon_and_onset": "none, as they are those of the mean ε", "lowest_plasmon_eV": 11.33, "interband_onset_eV": null, "reflectance_percent": {"450 nm": 35, "550 nm": 41, "633 nm": 46, "650 nm": 47}, "permittivity_at_633_nm": {"ε1": -1.5, "ε2": 11}, "interband_ε2": {"0.5 eV": 38, "0.75 eV": 28, "1 eV": 27, "1.25 eV": 23, "1.5 eV": 15, "2 eV": 10, "3 eV": 6.0, "5 eV": 7.0}, "plasmonic_quality_−ε1/ε2_at_633_nm": 0.14, "colour_CIELAB": {"L*": 71, "a*": 2, "b*": 7, "C*": 7}, "sunlight_absorbed_by_an_opaque_piece_percent": 51, "daylight_through_a_10_nm_film_percent": 44, "width_of_hyperbolic_range_eV": 0.0, "absorption_of_a_small_sphere_in_water_um2_per_um3": {"400 to 700 nm": 28, "700 to 1350 nm": 8.0}, "mean_interband_ε2_from_800_to_2500_nm": 26}, "structure": {"cell": {"a": 8.644, "c": 5.466}, "sites": [["Zn", "2a", 0, 0, 0], ["Sc", "2b", 0, 0, 0.5], ["Sc", "8h", 0.0967, 0.2912, 0], ["Se", "8h", 0.1975, 0.5969, 0]], "relaxed_in": "r²SCAN", "starting_structure": "a calculated one from the Alexandria database"}, "ground_state": {"method": "r²SCAN", "program": "dft", "energy_above_hull_meV_per_atom": 23, "magnetic_order": "none"}, "notes_on_the_results": {"notes": ["The free electrons' plasma energy is 2.63 eV (2.5 across c and 2.8 along c). The mean ε₁ first rises through zero at 0.73 eV, but with an ε₂ of 31 that is too damped to count as a plasmon. The lowest zero that is sharp, or has little loss, is the plasmon at 11.33 eV.", "Up to 8 eV, the mean ε₂ of the transitions between bands has a local peak of 7.8 at 5.4 eV. It is already over 1 at 0.3 eV, the lowest energy that is looked at, so no onset is given. A clear window, in which it stays under 1 just above the plasmon, is looked for only where the plasmon lies under 5 eV.", "At 633 nm, depending on the polarisation, it reflects 48% across c and 43% along c, a contrast of 5 points.", "Between 0.5 and 5 eV, a small sphere of it in water absorbs with its most prominent peak at 3.14 eV, where its cross-section for each volume is 47 μm² per μm³ and ε is −0.22 + 4.7i for the polarisation that absorbs most. The sphere's plasmon needs ε₁ near −3.5 and a small ε₂.", "From 2.10 eV to 2.95 eV, ε₁ is negative for one polarisation and positive for another, and that is the widest of several such stretches. But to count as hyperbolic it has to be larger in size than ε₂ in both, and no such range is 0.05 eV wide. Within that stretch it comes nearest at 2.44 eV, where ε is −1.6 + 8.3i across c and 1.6 + 6.5i along c."]}, "run_times": {"this_property": ["r²SCAN single point with independent-particle optics (10 atoms, 320 k-points, 80-point k-mesh for the optics, 151 bands, k·p interpolation between the k-points): 81 s on 4 vCPUs (AMD EPYC)."]}}